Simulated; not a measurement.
{"formula": "Mg2RhAu", "space_group": "Fm-3m", "property": "Bader charges", "method": {"name": "r²SCAN, with Bader's analysis of the density", "program": "our DFT code", "known_error": "In our tests on over 100 crystals, our DFT code's and VASP's mean charges of an element differed by 0.01 e in the median, and by about 0.3 e at most, in perchlorates, where our DFT code's match a calculation with all the electrons."}, "notes": ["A Bader charge is not an oxidation state: in a salt it's usually smaller, and in an alloy it also counts how the atoms share the space.", "Our own script averages the atoms' charges, and gives any maximum of the density on a bond between two like atoms of a non-metal or metalloid to those atoms.", "Electrons between the atoms, as in an electride, count as an atom's unless the density has a maximum there.", "The values leave out spin–orbit coupling."], "values": {"mean_charges_e": {"Mg": 1.61, "Rh": -1.44, "Au": -1.77}, "mean_basin_volumes_Å3": {"Mg": 5.3, "Rh": 24.9, "Au": 27.8}}, "structure": {"cell": {"a": 6.324}, "sites": [["Mg", "8c", 0.25, 0.25, 0.25], ["Rh", "4a", 0, 0, 0], ["Au", "4b", 0.5, 0.5, 0.5]], "relaxed_in": "r²SCAN", "starting_structure": "a calculated one from the Materials Project"}, "ground_state": {"method": "r²SCAN", "program": "our DFT code", "energy_above_hull_meV_per_atom": 32, "magnetic_order": "none"}, "notes_on_the_results": {"notes": ["The remaining notes are on the crystal's structure and ground state.", "The crystal lies 32 meV per atom above another structure of this formula, one from OQMD in space group P4/mmm."]}, "run_times": {"this_property": ["Our DFT code, r²SCAN single point with Bader charges (4 atoms, 15×15×15 k-mesh): 7 s on 4 vCPUs (AMD EPYC)."]}}